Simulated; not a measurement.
{"formula": "Hf2ON2", "space_group": "P2/c", "property": "relaxed structure and formation energy", "method": {"name": "r²SCAN", "program": "dft", "known_error": "On compounds other than oxides and halides in our tests, it missed measured formation enthalpies by 0.06 eV per atom and volumes by 1.6% on average. Its competing phases and elements may have used any of our builds. Put on one zero, their energies agreed within 0.13 meV per atom in nine of ten, but about one magnetic run in fifty ended in another state."}, "notes": ["A learned potential took the relaxation's first steps, and DFT finished it. No distortion of lower symmetry was looked for, except any that an order of spins or orbitals brings, so the crystal may be unstable against one.", "The values with spin–orbit coupling rest on a further run, with no atom moved. All the others leave it out.", "The hull is built from a list of measured and predicted phases of these elements, in the same method. Most of those were relaxed by a learned potential and then loosely by DFT, which in a few left the potential's cell as it was.", "In our tests the cohesive energies of 22 transition metals missed by 0.4 eV per atom on average, and a compound carries its elements' errors in proportion.", "A label such as Hf1 counts that element's sites, in the structure's order.", "The formation energy is relative to hcp Hf, O₂ molecules and N₂ molecules.", "The gap in r²SCAN is typically 20 to 30% too narrow, by our tests."], "values": {"formation_energy_eV_per_atom": -2.374, "energy_above_hull_meV_per_atom": 96, "cohesive_energy_eV_per_atom": 7.4, "band_gap_eV": 2.47, "gap_is_direct": false, "least_direct_gap_eV": 2.49, "density_g_per_cm3": 10.66, "volume_Å3_per_atom": 12.5, "magnetic_order": "none", "formation_energy_with_spin_orbit_eV_per_atom": -2.37, "band_gap_with_spin_orbit_eV": 2.47, "least_direct_gap_with_spin_orbit_eV": 2.49, "dimensions_of_bonding": 3, "is_polar": false, "nearest_neighbours_Å": {"Hf–N": 2.05, "Hf–O": 2.11}, "neighbours": {"Hf1": "5 N at 2.09 to 2.30 Å and 1 O at 2.16 Å [HfN₅O octahedron, uneven bonds, angles 77 to 104°]", "Hf2": "3 N (1 at 2.05, 1 at 2.07 and 1 at 2.23 Å) and 3 O (1 at 2.11, 1 at 2.25 and 1 at 2.31 Å) [HfN₃O₃ octahedron, angles 75 to 105°]", "O": "4 Hf at 2.11 to 2.31 Å", "N1": "4 Hf (2 at 2.05 and 2 at 2.23 Å)", "N2": "4 Hf (2 at 2.12 and 2 at 2.23 Å)", "N3": "4 Hf at 2.07 to 2.30 Å"}, "shortest_distances_of_other_pairs_Å": {"Hf–Hf": 3.07}, "lowest_mixture_of_other_formulas": [{"formula": "Hf3O3N2", "space_group": "Cmc2_1", "share_of_atoms": 0.533, "formation_energy_eV_per_atom": -2.988, "structure_is_from": "our own calculations"}, {"formula": "Hf3N4", "space_group": "Pnma", "share_of_atoms": 0.467, "formation_energy_eV_per_atom": -1.873, "structure_is_from": "the Materials Project"}], "energy_above_that_mixture_meV_per_atom": 94}, "structure": {"cell": {"a": 5.797, "b": 5.474, "c": 7.904, "beta": 94.74}, "sites": [["Hf", "4g", 0.2115, 0.0117, 0.1453], ["Hf", "4g", 0.2787, 0.4999, 0.8569], ["O", "4g", 0.3502, 0.3476, 0.6015], ["N", "2e", 0, 0.307, 0.25], ["N", "2f", 0.5, 0.2144, 0.25], ["N", "4g", 0.1528, 0.1526, 0.9003]], "relaxed_in": "r²SCAN", "before_relaxation": {"source": "a calculated one from the Materials Project", "space_group": "P2/c", "cell": {"a": 5.815, "b": 5.49, "c": 7.931, "beta": 94.7}, "sites": [["Hf", "4g", 0.2106, 0.012, 0.1456], ["Hf", "4g", 0.2792, 0.4997, 0.857], ["O", "4g", 0.3507, 0.3466, 0.6015], ["N", "2e", 0, 0.3078, 0.25], ["N", "2f", 0.5, 0.2159, 0.25], ["N", "4g", 0.1523, 0.1515, 0.8998]]}}, "notes_on_the_results": {"notes": ["Through its 1 O and 5 N, Hf1 shares a face with 1 Hf, edges with 3 Hf, and corners with 9 Hf (Hf–N/O–Hf 117 to 133°). Through its 3 O and 3 N, Hf2 shares a face with 1 Hf, edges with 3 Hf, and corners with 9 Hf (Hf–N/O–Hf 117 to 133°).", "The crystal lies 96 meV per atom above another structure of this formula, one from the Materials Project in space group P1. That structure has a formation energy of −2.470 eV per atom and 12.7 Å³ per atom, and is listed with 40 atoms in its primitive cell. On its own mesh of k-points, that structure's gap is 2.4 eV in r²SCAN.", "No moments survive from a start with parallel spins.", "The band gap is indirect, from a point near k = (0.14, 0, −0.36) to a point near k = (0.24, 0.29, −0.43). The least direct gap lies at the zone-boundary point k = (0, 0.5, 0). Here k is in the reciprocal axes of the conventional cell."]}, "run_times": {"relaxation_and_ground_state": ["The learned potential PET-MAD, first guess at the structure, which DFT may not use (20 atoms): 12 s on 4 vCPUs (Intel Xeon).", "r²SCAN single point, 2 runs (20 atoms): 17 s (24 k-points) and 29 s (36 k-points, spin-polarised) on 4 vCPUs (Intel Xeon).", "r²SCAN single point (20 atoms, 160 k-points): 7 s on 16 vCPUs (AMD EPYC).", "r²SCAN relaxation (20 atoms, 36 k-points, 6 steps): 9 s on 16 vCPUs (Intel Xeon).", "r²SCAN single point with band energies, 2 runs (20 atoms, 36 k-points): 5 s (bands at 36 k-points) and 25 s (bands at 102 k-points) on 16 vCPUs.", "r²SCAN single point with band energies (20 atoms, 36 k-points, bands at 15 k-points): 28 s on 4 vCPUs (Intel Xeon).", "r²SCAN+SOC single point with band energies (20 atoms, 24 k-points, bands at 14 k-points): 23 s on 16 vCPUs (Intel Xeon).", "Together these used 24 vCPU-minutes."]}}